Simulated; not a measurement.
{"formula": "CaHf2Ir3", "space_group": "P4/mmm", "property": "magnetic moments under pressure", "method": {"name": "r²SCAN, from cells of slightly less and more volume with the shape and atoms relaxed, at 0 K", "program": "dft", "known_error": "In our tests of r²SCAN on three strongly magnetic metals, the net moment's fall with pressure was within 12% of the measured one in two of them, but three times too small in YFe₂, and in 29 crystals whose d ln m/d ln V was 1 or more, another meta-GGA found no magnetic order in half, and typically differed by a factor of two in the rest."}, "notes": ["The values leave out spin–orbit coupling."], "caution": "The crystal's structure or ground state is in some doubt; see the notes after the results.", "values": {"log_moment_slope_with_log_volume": null, "hydrostatic_bulk_modulus_GPa": 143}, "structure": {"cell": {"a": 3.214, "c": 10.696}, "sites": [["Ca", "1a", 0, 0, 0], ["Hf", "2g", 0, 0, 0.3376], ["Ir", "1d", 0.5, 0.5, 0.5], ["Ir", "2h", 0.5, 0.5, 0.2005]], "relaxed_in": "r²SCAN", "starting_structure": "a calculated one from the Alexandria database"}, "ground_state": {"method": "r²SCAN", "program": "dft", "energy_above_hull_meV_per_atom": 0, "magnetic_order": "ferromagnetic", "kind_of_order_is_decided_in_this_method": false}, "notes_on_the_results": {"notes": ["With 2% less and more volume (steps of 0.02 in ln V), and the shape and atoms relaxed, in the same magnetic order, the pressure changes by +2.99 and −2.72 GPa, which is a bulk modulus of 143 GPa. Each 1% of volume changes a by 0.34% and c by 0.31%.", "The moments are too weak for a slope, at 0.031 μB per atom. From the squeezed cell to the stretched one, the integral of the spin density's size is 0.031, 0.031 and 0.031 μB per atom.", "The remaining notes are on the crystal's structure and ground state.", "The magnetic order is undecided, since the lowest states are too close to rank with confidence. DFT often gives a metal weak moments that the real one lacks, so this one's may not be real."]}, "run_times": {"this_property": ["r²SCAN relaxation in a fixed cell, 7 runs (6 atoms, 768 k-points, spin-polarised): from 19 s (3 steps) to 27 s (4 steps) on 16 vCPUs (AMD EPYC), summing to 2.6 min."]}}